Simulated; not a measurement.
{"formula": "La2Mo3O12", "space_group": "P-42_1m", "property": "piezoelectric response", "method": {"name": "r²SCAN, from the Berry phases and stresses of strained cells, the Born charges and the vibrations at Γ, at 0 K", "program": "dft", "known_error": "In our tests of r²SCAN on three crystals like wurtzite, d₃₃ was 2 to 20% from the measured one, and a soft crystal's coefficients, or those whose electrons' and atoms' parts largely cancel, can be much further off."}, "notes": ["The coefficients are the independent ones of one domain, in Voigt's notation, with x along a and y in the plane of a and b. e is for a held strain, and d for a free crystal.", "The remaining notes are on the crystal's structure and ground state.", "In a wide-gap oxide of Ti, V, Nb, Ta, Mo or W, the gap in r²SCAN is typically 0 to 15% below the measured edge of absorption, by our tests."], "values": {"largest_longitudinal_e_C_per_m2": 0.1, "largest_longitudinal_d_pC_per_N": 2.6, "largest_shear_d_pC_per_N": 6.7, "size_of_hydrostatic_d_pC_per_N": 0.0, "largest_longitudinal_g_mV_m_per_N": 32.4, "largest_thickness_coupling_k2_percent": 0.1, "largest_shear_thickness_coupling_k2_percent": 1.0, "largest_clamped_film_e31f_C_per_m2": 0.15, "largest_harvesting_figure_GPa": 0.3, "e_C_per_m2": {"e14": 0.12, "e36": 0.0}, "d_pC_per_N": {"d14": 6.7, "d36": 0.1}, "elastic_constants_GPa": {"C11": 90.5, "C12": 37.7, "C13": 32.4, "C33": 81.5, "C44": 18.3, "C66": 22.4}}, "structure": {"cell": {"a": 7.67, "c": 10.978}, "sites": [["La", "4e", 0.1911, 0.6911, 0.262], ["Mo", "2a", 0, 0, 0], ["Mo", "4e", 0.2101, 0.7101, 0.6447], ["O", "4e", 0.1984, 0.6984, 0.4854], ["O", "4e", 0.3701, 0.8701, 0.6887], ["O", "8f", 0.0065, 0.7739, 0.7025], ["O", "8f", 0.0419, 0.8174, 0.0931]], "relaxed_in": "r²SCAN", "starting_structure": "a guess, made by putting other elements into another crystal's structure, and relaxing or resizing it with learned potentials"}, "ground_state": {"method": "r²SCAN", "program": "dft", "energy_above_hull_meV_per_atom": 16, "magnetic_order": "none"}, "notes_on_the_results": {"notes": ["The longitudinal e is largest in size along (x, y, z) = (0.58, 0.58, 0.58), at +0.10 C/m². Of that, −0.06 comes from the electrons with the atoms held, and +0.16 from the atoms' shifts, to which the vibration at 166 cm⁻¹ (49% O, 38% La and 13% Mo, by kinetic energy) gives +0.14.", "A plate's most nearly longitudinal thickness vibration has a coupling k² of up to 0.1%, with the plate's normal along (x, y, z) = (0.56, 0.56, 0.62). Along it, the static permittivity with the cell held is 9.0, and the stiffness against stretching is 78 GPa. A shear thickness vibration's k² is up to 1.0%, with the normal along the lattice's [110]. Its motion is along (x, y, z) = (0.00, 0.00, 1.00), with an e of 0.12 C/m² in size and a stiffness at zero field of 18.3 GPa. The static permittivity along that normal is 9.1.", "In a film that its substrate holds in the plane, the transverse coefficient e₃₁,f, which is the charge on its faces for a stretch in the plane, is up to 0.15 C/m² in size, with the film's normal along (x, y, z) = (0.43, 0.77, 0.48). With that normal, e₃₁,f is −0.15 C/m² for a stretch along (x, y, z) = (−0.59, −0.17, 0.79), against −0.01 for one across that. Of the −0.15, +0.06 comes from the electrons with the atoms held, and −0.21 from the atoms' shifts, to which the vibration at 166 cm⁻¹ (49% O, 38% La and 13% Mo, by kinetic energy) gives −0.23. The harvesting figure e₃₁,f²/ε is up to 0.3 GPa, with the normal along (x, y, z) = (0.43, 0.76, 0.48), where the film's relative permittivity is 9.1.", "In size, the largest longitudinal d is 2.6 pC/N, along (x, y, z) = (0.58, 0.58, 0.58). The largest voltage coefficient g of a plate with electrodes on its faces, which is d over the free crystal's permittivity, both along its normal, is 32.4 mV m/N, along (x, y, z) = (0.58, 0.58, 0.58). The largest shear coefficient of any cut is 6.7 pC/N in size, with the field along a, and the shear in the plane normal to the field. The crystal isn't polar, so an equal pressure on all sides gives no polarisation.", "The remaining notes are on the crystal's structure and ground state.", "The crystal lies 16 meV per atom above another structure of this formula, in space group C2/c."]}, "run_times": {"this_property": ["r²SCAN DFPT Γ-point phonons, permittivity and Born charges with their ground state (34 atoms, 3×3×3 k-mesh, further k-points of its own for the field's response): 6.5 min on 16 vCPUs (AMD EPYC).", "r²SCAN single point with Berry-phase polarisation (34 atoms, 48 k-points): 3.6 min on 4 vCPUs (AMD EPYC).", "r²SCAN single point with Berry-phase polarisation, 4 runs (34 atoms, 48 k-points): 93 s to 2.3 min each on 16 vCPUs (AMD EPYC), summing to 7.4 min.", "Together these used 4.0 vCPU-hours."]}}